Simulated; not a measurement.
{"formula": "C4H8CaO10P2", "space_group": "P2/c", "property": "band gap", "method": {"name": "HSE06, without phonons or spin–orbit coupling, but for the values that name the coupling", "program": "dft"}, "notes": ["Coordinates of k are in the reciprocal axes of the conventional cell."], "values": {"band_gap_eV": 6.96, "gap_type": "indirect, but nearly direct", "valence_top_at": "zone-boundary point k = (0, 0.5, 0)", "conduction_bottom_at": "zone-boundary point k = (0.5, 0, 0)", "least_direct_gap_eV": 6.98, "least_direct_gap_at": "Γ", "band_gap_with_spin_orbit_eV": 6.96}, "structure": {"cell": {"a": 12.824, "b": 5.45, "c": 7.294, "beta": 105.81}, "sites": [["Ca", "2e", 0, 0.1223, 0.25], ["H", "4g", 0.1575, 0.2887, 0.0309], ["H", "4g", 0.2815, 0.3212, 0.5281], ["H", "4g", 0.2926, 0.0549, 0.6711], ["H", "4g", 0.4979, 0.2876, 0.0309], ["C", "4g", 0.285, 0.2542, 0.6706], ["C", "4g", 0.3793, 0.3657, 0.8145], ["P", "4g", 0.1575, 0.3256, 0.7195], ["O", "4g", 0.068, 0.1883, 0.5797], ["O", "4g", 0.1401, 0.3996, 0.2251], ["O", "4g", 0.1702, 0.1991, 0.9187], ["O", "4g", 0.3984, 0.4128, 0.3186], ["O", "4g", 0.4365, 0.2056, 0.9339]], "relaxed_in": "r²SCAN+rVV10", "starting_structure": "a measured one from the Crystallography Open Database"}, "ground_state": {"method": "r²SCAN+rVV10", "program": "dft", "energy_above_hull_meV_per_atom": 122, "band_gap_eV": 5.63, "magnetic_order": "none"}, "notes_on_the_results": {"notes": ["Spin–orbit coupling doesn't change the gap in r²SCAN on this structure, and so is taken not to change HSE06's."], "on_the_method": {"known_error": "In our tests on 19 crystals other than halides to which it gave over 6 eV, HSE06 missed the measured gap, mostly an edge of absorption, by 0.65 eV on average, and was usually too narrow."}}, "run_times": {"this_property": ["HSE06 single point with band energies (50 atoms, 12 k-points, bands at 7 k-points): 46 s on 16 vCPUs (AMD EPYC).", "r²SCAN single point, 2 runs (50 atoms): 10 s (24 k-points) and 14 s (80 k-points) on 16 vCPUs (AMD EPYC).", "r²SCAN single point with band energies, 2 runs (50 atoms, 24 k-points): 19 s (bands at 41 k-points) and 23 s (bands at 63 k-points) on 16 vCPUs (AMD EPYC).", "r²SCAN+SOC single point with band energies (50 atoms, 24 k-points, with a search for the band edges over many further k-points): 33 s on 16 vCPUs (AMD EPYC).", "Together these used 39 vCPU-minutes.", "Of these, the runs added for a study of the band edges with spin–orbit coupling (methods run: r²SCAN, r²SCAN+SOC) used 26 vCPU-minutes.", "A calculation may also rest on runs that weren't added for it."]}}